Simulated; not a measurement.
{"formula": "CuFe2O4", "space_group": "Imma", "property": "relaxed structure and ground state", "method": {"name": "RPBE", "program": "dft", "in_general": "The crystal is relaxed with density functional theory in a plane-wave PAW code, using RPBE, a GGA functional, with spin. DFT starts from a learned potential's guess (PET-MAD or PET-OMat) where that lies near the starting structure, and from the starting structure too where the guess goes far. A few collinear magnetic orders are tried wherever a moment survives, and the relaxation keeps the starting symmetry unless such an order lowers it. All this is at 0 K, for perfectly ordered crystals, without zero-point energy, spin–orbit coupling, a Hubbard U or long-range dispersion forces.", "caveats": ["The ground state's runs didn't search the filling of the open d or f shell, so a state of lower energy, perhaps with a gap, may have been missed.", "CuFe₂O₄ is a mostly inverse spinel, cubic when quenched and tetragonal when cooled slowly, with Cu and Fe mixed on the octahedral sites. This is an ordered model of the wholly inverse one, in Imma."]}, "structure": {"cell": {"a": 5.821, "b": 5.832, "c": 9.139}, "sites": [["Cu", "4a", 0, 0, 0], ["Fe", "4c", 0.25, 0.25, 0.25], ["Fe", "4e", 0, 0.25, 0.6115], ["O", "8h", 0, 0.0135, 0.2705], ["O", "8i", 0.2338, 0.25, 0.0125]], "relaxed_in": "RPBE", "starting_structure": "a guess, made by putting its elements into the structure of NiFe2O4 from the Materials Project", "before_relaxation": {"space_group": "Imma", "cell": {"a": 5.936, "b": 5.939, "c": 8.341}, "sites": [["Cu", "4a", 0, 0, 0], ["Fe", "4c", 0.25, 0.25, 0.25], ["Fe", "4e", 0, 0.25, 0.6225], ["O", "8h", 0, 0.0135, 0.2477], ["O", "8i", 0.2404, 0.25, 0.0084]]}}, "values": {"volume_Å3_per_atom": 11.08, "density_g_per_cm3": 5.12, "formation_energy_eV_per_atom": -0.943, "band_gap_eV": 0.0, "magnetic_order": "ferrimagnetic", "net_spin_moment_μB_per_formula_unit": 0.99, "largest_atomic_spin_moment_μB": 3.57}, "notes_on_the_results": {"notes": ["Relaxed CuFe₂O₄: space group Imma, 14 atoms in the primitive cell, 11.08 Å³ per atom, 5.12 g/cm³", "Neighbours: Cu has 6 O (4 at 2.00 and 2 at 2.47 Å) [CuO₆ octahedron, uneven bonds, angles 85 to 95°]. Fe1 has 6 O (4 at 2.01 and 2 at 2.17 Å) [FeO₆ octahedron, angles 86 to 94°]. Fe2 has 4 O (2 at 1.88 and 2 at 1.92 Å) [FeO₄ tetrahedron]. O1 has 3 Fe (1 at 1.88 and 2 at 2.01 Å) and 1 Cu at 2.47 Å. O2 has 2 Fe at 1.92 and 2.17 Å and 2 Cu at 2.00 Å. The shortest Fe–Fe distance is 2.91 Å, Cu–Cu 2.92 Å and Cu–Fe 3.08 Å.", "Formation energy: −0.943 eV per atom, from fcc Cu (space group Fm-3m), ferromagnetic bcc Fe (space group Im-3m) and O₂ molecules.", "Magnetism: ferrimagnetic, with a net moment of 0.99 μB per formula unit (μ₀M = 0.148 T). Spins are parallel out to 2.91 Å, and opposed in all of the Fe1–Fe2 pairs at 3.50 Å and in none of the Fe2–Fe2 pairs at 3.56 Å. The moments within atomic spheres, whose radii are about 0.4 of each atom's shortest bond and so grow with it, are Cu 0.50, Fe1 3.57, Fe2 −3.25, O1 0.07, O2 0.09 μB.", "This is the lowest state found from 41 collinear starts. On one structure close to the final one, rougher runs with fewer k-points give the states these energies in meV per Fe, by the share of pairs that are opposed: this order (none of Fe1–Fe1 at 2.91 Å, all of Fe1–Fe2 at 3.50 Å and none of Fe2–Fe2 at 3.56 Å), −381; none of Fe1–Fe1 at 2.91 Å, all of Fe1–Fe2 at 3.50 Å and all of Fe2–Fe2 at 3.56 Å, −254; all of Fe1–Fe1 at 2.91 Å, half of Fe1–Fe2 at 3.50 Å and none of Fe2–Fe2 at 3.56 Å, −199; parallel on Fe1 and Fe2 with Cu opposed, 0. With each relaxed and with the full k-points, this state lies 298 meV per Fe below the state whose large Fe spins are parallel. The list leaves out further states, from −147 up.", "Band gap (RPBE): none, as the valence and conduction bands overlap, by at least 0.13 eV. The density of states at the Fermi level, averaged over about 0.1 eV, is 0.07 per eV per atom. Its spin polarisation is 23%, in favour of the minority spin. It is on the verge of being a half-metal, and isn't counted as one: the minority spin has a gap of 0.16 eV, with the Fermi level within 0.05 eV of its upper edge."]}, "run_times": {"this_calculation": ["The learned potential PET-OMat, first guess at the structure, which DFT may not use (14 atoms): 7 s on 4 vCPUs (AMD EPYC).", "RPBE single point, 18 runs (spin-polarised): from 9 s (14 atoms, 5×5×5 k-mesh, light settings) to 63 s (14 atoms, 128 k-points, light settings) on 4 vCPUs, summing to 8.4 min.", "RPBE single point, 2 runs (14 atoms, 128 k-points, spin-polarised, light settings): 16 to 55 s each on 16 vCPUs.", "RPBE relaxation, 11 runs (spin-polarised): from 6 s (14 atoms, 245 k-points, 2 steps) to 2.1 min (28 atoms, 120 k-points, 9 steps) on 16 vCPUs, summing to 6.0 min.", "RPBE single point, 20 runs: from 5 s (14 atoms, 128 k-points, light settings) to 49 s (28 atoms, 64 k-points, spin-polarised, light settings) on 4 vCPUs, summing to 6.1 min.", "RPBE single point, 10 runs (spin-polarised): from 8 s (14 atoms, 576 k-points) to 33 s (14 atoms, 5×5×5 k-mesh, light settings) on 16 vCPUs, summing to 2.6 min.", "RPBE single point with band energies, 5 runs (14 atoms, 576 k-points, spin-polarised): from 10 s (bands at 4 k-points) to 36 s (bands at 406 k-points) on 16 vCPUs, summing to 2.2 min.", "Together these used 4.2 vCPU-hours."]}}